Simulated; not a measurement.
{"formula": "CaAlF5", "space_group": "C2/c", "property": "Seebeck coefficient against doping and temperature", "of": {"carriers": "holes"}, "method": {"name": "Boltzmann equation at a constant relaxation time, on r²SCAN's bands with spin–orbit coupling", "program": "The DFT code and BoltzTraP2 26.3.1"}, "notes": ["BoltzTraP2 interpolated the bands from 125 k-points that symmetry leaves distinct, and misses further points near the edges by about 1 meV.", "Each mass is that of one parabolic band with as many holes and the same conductivity or Seebeck coefficient.", "The values without an axis are for grains of all orientations side by side. In so low a symmetry the axes are the conductivity's principal ones, which are found anew at each doping and temperature.", "While one sign of carrier conducts, the coefficient depends on how the relaxation time changes with energy, and not on its length. The second set of values has scattering in proportion to the density of states, which in doped crystals missed measurements by more, nearly always falling short, and sometimes had the wrong sign.", "Doping only moves the Fermi level in the static crystal's bands, which is crude at 10²¹ per cm³. Phonon drag and polarons are left out, and whether the crystal can be so doped or so heated isn't calculated.", "The remaining notes are on the crystal's structure and ground state.", "The gap of a halide in r²SCAN is typically 25 to 35% too narrow, by our tests."], "caution": "Some of these results are doubtful; see the notes after them.", "values": {"net_doping_per_cm3": [1e+18, 1e+19, 1e+20, 1e+21], "seebeck_coefficient_microvolt_per_K": {"300 K": [767, 569, 373, 190], "600 K": [847, 649, 451, 254], "900 K": [882, 684, 486, 288]}, "seebeck_coefficient_with_scattering_by_density_of_states_microvolt_per_K": {"300 K": [682, 484, 289, 114], "600 K": [796, 598, 401, 211], "900 K": [852, 654, 456, 261]}, "seebeck_coefficient_by_axis_microvolt_per_K": {"best conducting": {"300 K": [780, 582, 386, 204], "600 K": [848, 650, 452, 254], "900 K": [874, 676, 478, 279]}, "second": {"300 K": [749, 550, 354, 168], "600 K": [829, 631, 433, 237], "900 K": [869, 671, 472, 275]}, "third": {"300 K": [765, 567, 370, 184], "600 K": [888, 689, 492, 301], "900 K": [937, 739, 541, 344]}}, "conductivity_over_relaxation_time_1e18_per_ohm_m_s": {"300 K": [0.0031, 0.031, 0.31, 2.7], "600 K": [0.002, 0.02, 0.2, 1.9], "900 K": [0.0015, 0.015, 0.15, 1.5]}, "conductivity_over_relaxation_time_by_axis_1e18_per_ohm_m_s": {"best conducting": {"300 K": [0.0049, 0.049, 0.49, 4.5], "600 K": [0.0034, 0.034, 0.34, 3.3], "900 K": [0.0026, 0.026, 0.26, 2.5]}, "second": {"300 K": [0.0034, 0.034, 0.33, 2.8], "600 K": [0.0019, 0.019, 0.19, 1.7], "900 K": [0.0013, 0.013, 0.13, 1.3]}, "third": {"300 K": [0.00098, 0.0098, 0.097, 0.83], "600 K": [0.00072, 0.0072, 0.072, 0.69], "900 K": [0.0007, 0.007, 0.07, 0.7]}}, "fermi_level_below_the_valence_band_top_eV": {"300 K": [-0.17, -0.11, -0.05, 0.02], "600 K": [-0.4, -0.28, -0.16, -0.04], "900 K": [-0.65, -0.47, -0.3, -0.11]}, "conductivity_mass_in_electron_masses": {"300 K": [9.1, 9.1, 9.2, 10], "600 K": [14, 14, 14, 15], "900 K": [18, 18, 18, 19]}, "seebeck_mass_in_electron_masses": {"300 K": [8.3, 8.3, 8.4, 8.8], "600 K": [7.7, 7.7, 7.7, 7.6], "900 K": [6.8, 6.8, 6.8, 6.6]}, "highest_power_factor_over_relaxation_time_1e10_W_per_m_K2_s": {"300 K": 9.7, "600 K": 12, "900 K": 12}, "doping_at_that_power_factor_per_cm3": {"300 K": 1e+21, "600 K": 1e+21, "900 K": 1e+21}, "seebeck_coefficient_at_that_power_factor_microvolt_per_K": {"300 K": 190, "600 K": 254, "900 K": 288}, "gap_of_these_bands_eV": 8.21}, "structure": {"cell": {"a": 8.722, "b": 6.311, "c": 7.324, "beta": 114.95}, "sites": [["Ca", "4e", 0, 0.4553, 0.25], ["Al", "4a", 0, 0, 0], ["F", "4e", 0, 0.0598, 0.25], ["F", "8f", 0.0123, 0.2836, 0.9725], ["F", "8f", 0.2219, 0.0188, 0.6139]], "relaxed_in": "r²SCAN", "starting_structure": "a measured one from the Crystallography Open Database"}, "ground_state": {"method": "r²SCAN", "program": "dft", "energy_above_hull_meV_per_atom": 5, "magnetic_order": "none"}, "notes_on_the_results": {"notes": ["The holes are so heavy that they may hop rather than move in bands, which the calculation assumes.", "The bands have a gap of 8.21 eV, against a gap of 8.21 eV without spin–orbit coupling.", "Within 0.3 eV of their top, the valence bands have maxima at Γ (one valley), at the zone-boundary point k = (0, 0, 0.5) (one valley, 0.07 eV lower) and at a point near k = (0.42, 0, 0.03) (2 valleys, 0.18 eV lower). Here k is in the reciprocal axes of the conventional cell. Valleys with a barrier of under 15 meV between them count as one.", "The highest power factor is sought among the dopings of 10¹⁷ to 10²¹ per cm³ that give the coefficient the carriers' own sign, and leave the Fermi level within 0.5 eV of the gap. At 300, 600 and 900 K it is still rising at one of those limits."], "on_the_method": {"known_error": "In our only tests with gaps over 1 eV in r²SCAN, on three oxides and TiCoSb, whose gaps reach 2.2 eV, it fell short of all 14 measured coefficients, typically by a third."}}, "run_times": {"this_property": ["r²SCAN+SOC single point with band energies, 3 runs (14 atoms, 60 k-points): from 8 s (bands at 5 k-points) to 22 s (bands at 72 k-points) on 16 vCPUs (AMD EPYC), summing to 46 s.", "BoltzTraP2, band interpolation and Boltzmann transport (14 atoms, 12 bands, 125 irreducible k-points): 6 s on 4 vCPUs (Intel Xeon).", "BoltzTraP2, band interpolation and search for valleys (14 atoms, 12 bands, 125 irreducible k-points): 3 s on 4 vCPUs (Intel Xeon).", "Together these used 13 vCPU-minutes."]}}